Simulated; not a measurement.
{"formula": "Zr2CO", "space_group": "R-3m", "property": "surface energy and work function", "of": {"face": "(1 0 -1 4)", "termination": "Zr2CO, with Zr2CO at 2.33 Å beneath it as cut"}, "method": {"name": "r²SCAN on a slab", "program": "dft", "known_error": "In our r²SCAN tests, work functions were 0.2 eV too low on average and up to 0.7 (37 faces of 16 crystals), and five elements' mean surface energies within 21% of measurement; compounds' are untested."}, "notes": ["The surface stress is rough: in our test on one face of a metal, it went from 0.8 to 1.9 N/m with the mesh and the thickness.", "The cut breaks 9.2 Zr–C (2.27 Å) and 9.2 Zr–O (2.40 Å) bonds per nm², for the two new faces together.", "The slab is bare and stoichiometric. A learned potential (PET-OMat) chose its cut and starting positions, from which r²SCAN relaxed it. A reconstruction may have been missed, and no other thickness was tried."], "caution": "The crystal's structure or ground state is in some doubt; see the notes after the results.", "values": {"surface_energy_J_per_m2": 1.69, "work_function_eV": 2.15, "tensile_surface_stress_averaged_over_directions_N_per_m": 3.0, "outer_atoms_move_out_from_slab_middle_A": {"Zr": {"least": -0.2, "greatest": -0.05}, "O": 0.0, "C": 0.08}}, "structure": {"cell": {"a": 3.281, "c": 16.289}, "sites": [["Zr", "6c", 0, 0, 0.2568], ["C", "3a", 0, 0, 0], ["O", "3b", 0, 0, 0.5]], "relaxed_in": "r²SCAN", "starting_structure": "a guess, made by putting other elements into another crystal's structure, and relaxing or resizing it with learned potentials", "slab": {"atoms": 28, "thickness_A": 16.3, "surface_cell": {"a": 3.28, "b": 6.62, "gamma": 90.0}}}, "ground_state": {"method": "r²SCAN", "program": "dft", "energy_above_hull_meV_per_atom": 27, "magnetic_order": "none"}, "notes_on_the_results": {"notes": ["The remaining notes are on the crystal's structure and ground state.", "Learned potentials relaxed some other structures of this formula and put them higher, and DFT didn't calculate them, so one may still be lower."]}, "run_times": {"this_property": ["The learned potential PET-OMat, first guess at the structure, which DFT may not use (4 atoms): 10 s on 4 vCPUs (AMD EPYC).", "The learned potential PET-OMat, screening and relaxations of candidate slabs, 3 runs (at most 112 atoms): from 28 s (1 face) to 1.8 min (13 faces) on 16 vCPUs (AMD EPYC), summing to 3.0 min.", "r²SCAN relaxation in a fixed cell, 5 runs (cell with vacuum): from 9 s (12 atoms, 121 k-points, 5 steps) to 68 s (24 atoms, 121 k-points, 9 steps) on 16 vCPUs, summing to 3.1 min.", "r²SCAN single point, 4 runs: from 21 s (12 atoms, 289 k-points, cell with vacuum) to 48 s (4 atoms, 4,284 k-points) on 4 vCPUs (AMD EPYC), summing to 2.2 min.", "r²SCAN single point, 6 runs: from 25 s to 2.1 min (both of those: 24 atoms, 170 k-points, cell with vacuum) on 16 vCPUs, summing to 5.5 min.", "Together these used 3.2 vCPU-hours.", "These runs were for 5 cuts of its faces together."]}}